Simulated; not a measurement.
{"formula": "TlClO3", "space_group": "R3m", "property": "phonon spectrum", "method": {"name": "harmonic phonons by finite displacements in r²SCAN", "program": "The DFT code for the forces and phonopy 4.13 for the interpolation, with our own scripts for the force constants and sums", "known_error": "In our tests of r²SCAN on insulators without moments, the highest optical frequency at Γ, without any longitudinal shift, was typically 1.3% from the measured one (91 crystals) and the entropy at 298 K 1.2% (62), with nine in ten within about 6 and 4%, but one soft polar mode was 30% too low."}, "notes": ["The force constants are from frozen waves at 13 distinct wavevectors, on a superlattice that is at least 17 Å across.", "The LO–TO splitting is from Born charges and ε∞ found by perturbation theory with r²SCAN.", "The optical frequencies at Γ are without the shift of the longitudinal modes.", "The sums over the modes are given whether or not the crystal survives to each temperature, and leave out anharmonicity and thermal expansion.", "An instability between the calculated wavevectors could be missed, as could a weak one to a uniform strain.", "The Debye temperature is that of a Debye spectrum with the same mean frequency, and can lie far from the usual one, which rests on the sound waves.", "Wavevectors q are in the reciprocal axes of the conventional cell.", "The vibrations are calculated without spin–orbit coupling, which can shift them with such heavy atoms.", "The remaining notes are on the crystal's structure and ground state.", "The gap in r²SCAN is typically 20 to 30% too narrow, by our tests.", "With spin–orbit coupling a gap in r²SCAN is usually too narrow, so it needn't be nearer the real one than the gap without."], "caution": "Some of these results are doubtful; see the notes after them.", "structure": {"cell": {"a": 6.049, "c": 8.096}, "sites": [["Tl", "3a", 0, 0, 0], ["Cl", "3a", 0, 0, 0.4765], ["O", "9b", 0.1321, 0.8679, 0.4059]], "relaxed_in": "r²SCAN", "starting_structure": "a calculated one from the Materials Project"}, "values": {"has_imaginary_modes": false, "highest_frequency_cm-1": 994, "optical_frequencies_at_gamma_cm-1": [56, 60, 60, 124, 141, 141, 467, 467, 598, 916, 916, 929], "highest_longitudinal_frequency_at_gamma_cm-1": 994, "frequencies_at_zone_boundary_cm-1": {"q = (0, 1/2, 1)": [27, 38, 42, 68, 71, 97, 105, 137, 153, 473, 478, 598, 915, 937, 937], "q = (1/2, 0, 1/2)": [28, 33, 63, 71, 74, 115, 124, 143, 147, 467, 476, 600, 915, 921, 976], "q = (0, 0, 3/2)": [43, 43, 44, 79, 79, 89, 129, 134, 134, 471, 471, 598, 924, 946, 946]}, "dispersion_cm-1": {"(ζ, 0, 0)": {"ζ = 0": [0, 0, 0, 56, 60, 114, 124, 141, 155, 467, 475, 598, 916, 929, 994], "ζ = 3/8*": [27, 29, 52, 70, 73, 110, 117, 141, 149, 468, 477, 599, 919, 924, 980], "ζ = 3/4": [33, 38, 50, 79, 84, 103, 110, 136, 146, 469, 475, 599, 922, 930, 950], "ζ = 9/8*": [36, 38, 46, 77, 84, 99, 118, 135, 141, 471, 471, 600, 924, 937, 938], "ζ = 3/2": [27, 38, 42, 68, 71, 97, 105, 137, 153, 473, 478, 598, 915, 937, 937]}, "(ζ, ζ, 0)": {"ζ = 0": [0, 0, 0, 56, 60, 114, 124, 141, 155, 467, 475, 598, 916, 929, 994], "ζ = 1/6*": [23, 24, 44, 65, 70, 111, 120, 141, 151, 467, 477, 599, 917, 927, 985], "ζ = 1/4": [28, 30, 54, 69, 78, 107, 115, 138, 150, 469, 477, 598, 916, 927, 975], "ζ = 1/3*": [29, 36, 53, 70, 84, 102, 108, 137, 149, 470, 478, 598, 915, 929, 962], "ζ = 1/2": [27, 38, 42, 68, 71, 97, 105, 137, 153, 473, 478, 598, 915, 937, 937]}, "(0, 0, ζ)": {"ζ = 0": [0, 0, 0, 60, 60, 106, 124, 141, 141, 467, 467, 610, 916, 916, 934], "ζ = 3/8*": [16, 16, 29, 63, 63, 107, 120, 140, 140, 467, 467, 608, 920, 920, 932], "ζ = 3/4": [34, 34, 44, 77, 77, 108, 117, 137, 137, 469, 469, 603, 929, 929, 929], "ζ = 9/8*": [40, 40, 44, 82, 82, 95, 126, 134, 134, 470, 470, 599, 926, 941, 941], "ζ = 3/2": [43, 43, 44, 79, 79, 89, 129, 134, 134, 471, 471, 598, 924, 946, 946]}}, "density_of_states": {"bin_width_cm-1": 50, "percent_of_modes": [18, 17, 23, 2, 0, 0, 0, 0, 0, 13, 0, 5, 2, 0, 0, 0, 0, 0, 16, 4]}, "mean_frequency_cm-1": 341, "mean_frequency_by_element_cm-1": {"Tl": 40, "Cl": 474, "O": 397}, "debye_temperature_of_the_mean_frequency_K": 654, "widest_gap_cm-1": 312, "branch_groups": [{"branches": 9, "range_cm-1": [0, 155], "kinetic_energy_percent": {"O": 51, "Tl": 33, "Cl": 16}}, {"branches": 2, "range_cm-1": [467, 479], "kinetic_energy_percent": {"O": 87, "Cl": 13}}, {"branches": 1, "range_cm-1": [598, 610], "kinetic_energy_percent": {"O": 69, "Cl": 31}}, {"branches": 3, "range_cm-1": [914, 994], "kinetic_energy_percent": {"O": 65, "Cl": 35}}], "zero_point_energy_meV_per_atom": 63.4, "vibrational_free_energy_meV_per_atom": {"50 K": 62, "100 K": 56, "200 K": 34, "298 K": 4, "600 K": -123, "1000 K": -345}, "vibrational_entropy_J_per_K_mol_atoms": {"50 K": 7.4, "100 K": 15.4, "200 K": 25.6, "298 K": 32.6, "600 K": 47.3, "1000 K": 59.2}, "isochoric_heat_capacity_J_per_K_mol_atoms": {"50 K": 9.3, "100 K": 13.2, "200 K": 16.5, "298 K": 18.9, "600 K": 22.6, "1000 K": 24.0}, "isochoric_specific_heat_at_298_K_J_per_g_K": 0.329, "mean_on_site_force_constant_N_per_m": {"Tl": 24, "Cl": 762, "O": 252}, "rms_displacement_along_one_axis_at_298_K_Å": null, "rms_displacement_along_one_axis_at_0_K_Å": null, "rms_displacement_by_axis_at_298_K_Å": null}, "measured": ["Measured on TlClO3 (phase not stated): standard entropy 169 J/(mol K), or 33.8 J/(K·mol of atoms) (298 K).", "Measured on TlClO3 (phase not stated): standard entropy 169 J/(mol K) (298 K)."], "ground_state": {"method": "r²SCAN", "program": "dft", "energy_above_hull_meV_per_atom": 174, "magnetic_order": "none"}, "notes_on_the_results": {"notes": ["No mode is imaginary at the wavevectors that were calculated. Between them the interpolation dips to 8i cm⁻¹ in a few modes, which is probably its own error.", "The zone's boundary is listed only where a wave doubles the cell. The softest mode there has 95% of its kinetic energy on Tl. Tl moves furthest.", "The displacements are unsettled and may be far off, and the sums at 50 to 200 K are less sure than the rest, since they rest on the longest waves, which the interpolation makes too soft.", "The dispersion's lines are in the reciprocal axes of the conventional cell, and run from Γ up to the wave that doubles the primitive cell. A point with * is interpolated, which is least sure for the lowest branches, and can make a real mode imaginary. At ζ = 0 the longitudinal modes have their shift for that direction. Here the interpolation may well make the lowest modes too soft."]}, "run_times": {"this_property": ["r²SCAN single point, 111 runs: from 6 s (5 atoms, 128 k-points) to 26 s (20 atoms, 32 k-points) on 4 vCPUs, summing to 28 min.", "r²SCAN DFPT permittivity and Born charges with their ground state (5 atoms, 108 k-points, further k-points of its own for the field's response): 8 s on 4 vCPUs (AMD EPYC).", "phonopy, phonon spectrum and thermal properties from given force constants (5 atoms): 2 s on 4 vCPUs (Intel Xeon).", "phonopy, phonon density of states from given force constants (5 atoms): 1 s on 4 vCPUs (Intel Xeon).", "phonopy, phonon dispersion from given force constants (5 atoms): 1 s on 4 vCPUs (Intel Xeon).", "Together these used 1.9 vCPU-hours."]}}